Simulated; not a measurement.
{"what": "Modifying a surface, as before an etch: added HF, on AlN(0001), with OH on three in four of the top Al atoms and H₂O on the rest", "coverage": "4 HF molecules in the cell, which is 4.0 per nm², or 1/3 for each (1×1) cell of the unreconstructed face", "series": "The coverage changes, through 1, 2, 4, 6 and 8 in the cell.", "method": "Plane-wave PAW DFT in our DFT code, with a smooth cutoff centred on 570 eV, a Γ-centred 2×2 mesh, a dipole correction, and Gaussian smearing of 0.02 eV, extrapolated to zero. Slabs and gases were relaxed in r²SCAN+rVV10. RPBE, rev-vdW-DF2 and HSE06 are single points on the r²SCAN+rVV10 structures and lattice, and of those only rev-vdW-DF2 has dispersion. The cell keeps the untreated lattice, so a modified layer can be strained. Energies have no zero-point, thermal or spin–orbit terms, and none is a barrier. Each slab's energy had a search for lower electronic states, spin-polarised ones included (a lighter one in HSE06). Each gas is the lowest of a few shapes, in each functional's own lowest spin, which needn't be the measured ground state.", "starting_surface": "Al₄₈H₂₄N₄₈O₁₂, over 100.1 Å². The slab was cut from the bulk crystal, with 4 bilayers, and H on three in four of the back's N atoms, which fills its bands. The lowest 2 bilayers and those H are held. The top's arrangement is the lowest in DFT of several that annealing with the learned potential PET-MAD-S proposed. The slab is undoped, so the field of the crystal's spontaneous polarisation isn't screened by carriers. Its lowest empty level lies at its back, which narrows its gap and can take an adsorbate's electron.", "search": "Basin hopping with short anneals, on the learned potentials PET-MAD-XS and PET-MAD-S (1.6), which have no spin, tried 6,588 structures, with the added atoms on the surface, in its bonds and beneath it. From the lowest, 200 more were tried on another learned potential. The lowest structures at a neighbouring coverage (after a further search) and with other added elements were also tried here, first on a learned potential. The structure shown was missed by this coverage's own search, and made from the lowest with another element in the added one's place. The surface's own atoms could move, but none was added or lost. A structure didn't count if a molecule had come off (but for a hydride that hydrogen bonds hold), if two like added atoms had bonded, if one lay among the held atoms, or if it stood over 6 Å above the starting top. DFT calculated 24 of them and relaxed 23, with PET-MAD-S choosing the optimiser's steps. The lowest in this cell needn't be the real surface's form, nor one that it can reach.", "known_errors": "This surface's values haven't been checked against measurements. On elemental metals, r²SCAN+rVV10 overbound 14 measured adatoms by a mean 12% of their bonds (0.41 eV), and RPBE erred by 5%. Against nine measured enthalpies of reactions among main-group gases, the bare electronic energies were off by a mean 2% (0.16 eV) in r²SCAN+rVV10, 8% in RPBE, 5% in rev-vdW-DF2 and 2% in HSE06. Against four of tungsten's fluorides, which also lack spin–orbit coupling, r²SCAN+rVV10 overbound by a mean 7% (0.9 eV). Removal energies haven't been checked against measurements, and aren't etch rates. They can jump by several eV between coverages, with how well the hole heals. Of about 1,600 whose remaining atoms another calculation also reached, a fifth were over 10% lower with the rest in its lowest known form. RPBE's removal energies can be far below the others'. In one test each on Si, TiN and HfO₂, relaxing the slabs in RPBE at its own volume raised them by 1, 5 and 19% (up to 0.65 eV), which closed under a fifth of that difference. A second search, twice as hard and from another seed, ended over 0.05 eV a cell above or below the first in 3 of 78 plain overlayers, and in 33 of 76 rebuilt layers. Those 33 differed by a median 3% of the mean reaction energy (0.04 eV), and four by over 10%. On the same structures and one k-point, VASP differed from our DFT code by a mean 0.7% in both 173 reaction energies (0.01 eV) and 100 removal energies (0.03 eV). Lower structures can still have been missed. A rebuilt layer's shift of levels depends on the structure that its search ended in, which all the methods share. In 76 such layers a second search moved it by a mean 22% (0.24 eV) in r²SCAN+rVV10, and by up to 2 eV, with a change of sign. It moved 78 plain overlayers' shifts by a mean 4%, and seven of those by 0.05 to 0.5 eV.", "lowest_structure_in_r²SCAN+rVV10": "Back bonds broken in the cell: 9. Added atoms that lie beneath a neighbour, other than H on N, O or a halogen: 0. Atoms other than H, N, O, S and halogens that lie over 1.2 Å from the starting places that they best match: 3 Al (up to 4.6 Å; 3 lifted by over 1.5 Å, and at most 2.7). Still whole: 0 of the 4 HF. New bonds to the starting surface's terminal groups aren't counted, though those can take part. The starting surface had 1 H₂O more.", "reaction_energies_eV (negative is downhill)": [{"reaction": "HF(g) → HF(surface, split or whole)", "methods_on_its_sign": "they agree"}], "taking_off_an_atom": {"about": "The energy to take one atom of the surface into the gas, alone or with ligands from within 5 Å. PET-MAD-S ranked up to 12 unlike atoms that have enough within that reach, mostly with only their own and the nearest others, and DFT relaxed what the easiest of those left behind. That had no further search, so each value is an upper bound on its reaction's energy in this cell. A lone atom was taken from a modified site. Bonds and moves are net changes, since a like atom can drop into the hole. Only these products were tried.", "from_this_surface": [{"leaves_as": "AlF₃(g)", "its_unpaired_electrons_in_r²SCAN+rVV10": 0, "energy_eV": {"RPBE": 4.53, "rev-vdW-DF2": 5.75, "HSE06": 5.64}, "methods_on_the_sign": "they agree", "bonds_cut": {"Al–O": 4, "Al–F": 2}, "its_ligands": "It had 1 of its 3 ligands, and took 2 from other atoms.", "atoms_tried": 2, "largest_move_of_the_rest_Å": 1.84}, {"leaves_as": "NH₃(g)", "its_unpaired_electrons_in_r²SCAN+rVV10": 0, "energy_eV": {"RPBE": 1.35, "rev-vdW-DF2": 2.05, "HSE06": 2.04}, "methods_on_the_sign": "they agree", "bonds_cut": {"Al–N": 4, "O–H": 2, "N–H": 1}, "net_bonds_gained_by_the_rest": {"Al–O": 3, "Al–F": 1}, "its_ligands": "It had none of its 3 ligands, and took 3 from other atoms.", "atoms_tried": 9, "largest_move_of_the_rest_Å": 3.18, "with_the_rest_in_its_lowest_known_form": {"about": "Another calculation reached a lower structure of the remaining atoms, by taking NH₃ off the surface with added HF (4 in the cell), in another structure of that surface. Getting there from this one may take several hops, which weren't calculated.", "energy_eV": {"r²SCAN+rVV10": 1.47, "RPBE": 1.74, "rev-vdW-DF2": 1.55, "HSE06": 1.68}}}]}, "the_modified_layer": {"about": "All in r²SCAN+rVV10, as means over each group. For the surface's own atoms, two numbers are the values before and after the modification. Bonds are judged by distance. A back bond joins two of the starting surface's atoms, other than H and terminal groups, and counts as broken once it's 25% longer or another atom has gone into it. ICOHP (more negative for a stronger covalent bond, and not a bond energy) and the bond order ICOBI come from our DFT code's own, still provisional projection, and compare only between bonds of the same elements. Bader's charges are left out where their basins are in doubt. Löwdin's depend on the projection, and show only trends. The starting surface already has atoms like the added ones, so which count as added, here and in the structure, goes only by matching their places, and differs from the net change. That also counts any contact that has only slipped across our limit for a bond, with hardly a move.", "added_atoms": [{"atoms": "4 F, bonded to 1 Al", "height_over_those_Å": 1.1, "Bader_charge_e": -0.89, "Löwdin_charge_e": -0.56, "F–Al": {"length_Å": 1.685, "range_Å": [1.66, 1.72], "ICOHP_eV": -7.2, "ICOBI": 0.58}}, {"atoms": "3 H, bonded to 1 N", "height_over_those_Å": 0.34, "Bader_charge_e": 0.41, "Löwdin_charge_e": 0.31, "H–N": {"length_Å": 1.029, "ICOHP_eV": -9.09, "ICOBI": 0.81}}, {"atoms": "1 H, bonded to 1 O", "height_over_those_Å": 0.74, "Bader_charge_e": 0.58, "Löwdin_charge_e": 0.43, "H–O": {"length_Å": 0.96, "ICOHP_eV": -9.14, "ICOBI": 0.82}}], "net_change_in_the_count_of_H_atoms, by_their_bonds_to_atoms_other_than_H": {"H on N": 7, "H on O": -3}, "lowest_and_highest_added_atom_over_the_starting_top_Å": [-2.72, 4.14], "mean_distance_to_the_nearest_like_added_atom_Å": {"H": 3.99, "F": 4.45}, "the_surface's_atoms": [{"atoms": "1 Al, bonded to 1 F of the added atoms", "rise_Å": 0.03, "Bader_charge_e": [2.52, 2.53], "change_of_Löwdin_charge_e": 0.06, "back_bonds_an_atom": {"before": 3.0, "kept": 3.0}, "kept_back_bonds": {"to": "N", "length_Å": [1.895, 1.876], "ICOHP_eV": [-5.58, -5.71], "ICOBI": [0.6, 0.613]}}, {"atoms": "3 lifted Al, bonded to 1 F of the added atoms", "rise_Å": 2.56, "Bader_charge_e": [2.52, 2.6], "change_of_Löwdin_charge_e": 0.28, "back_bonds_an_atom": {"before": 3.0, "kept": 0.0, "broken": 3.0}}, {"atoms": "1 N, bonded to 1 H of the added atoms", "rise_Å": -0.03, "Bader_charge_e": [-2.49, -2.08], "change_of_Löwdin_charge_e": 0.09, "back_bonds_an_atom": {"before": 4.0, "kept": 3.0, "broken": 1.0}, "kept_back_bonds": {"to": "Al", "length_Å": [1.885, 1.884], "ICOHP_eV": [-5.71, -5.58], "ICOBI": [0.613, 0.575]}}, {"atoms": "1 N, bonded to 2 H of the added atoms", "rise_Å": 0.01, "Bader_charge_e": [-2.49, -1.73], "change_of_Löwdin_charge_e": 0.2, "back_bonds_an_atom": {"before": 4.0, "kept": 2.0, "broken": 2.0}, "kept_back_bonds": {"to": "Al", "length_Å": [1.884, 1.915], "ICOHP_eV": [-5.78, -5.35], "ICOBI": [0.623, 0.557]}}, {"atoms": "1 lifted O, bonded to 1 H of the added atoms", "rise_Å": 3.95, "Bader_charge_e": [-1.43, -1.21], "change_of_Löwdin_charge_e": 0.09}], "broken_back_bonds_in_the_cell": 9, "held_by_hydrogen_bonds_alone": {"H₂O": 1}}, "levels_eV": {"about": "The edges are the highest filled and lowest empty levels on the mesh, from the vacuum over the top face. The whole slab's are often states of its untreated back, so the upper half's take only levels with a third or more of their weight above about the starting slab's middle, and can jump by 1 eV or more as a level crosses that share. They are a thin slab's, which may be surface states, and aren't the bulk's ionisation energy or electron affinity.", "edges": {"r²SCAN+rVV10": {"before": {"whole_slab": [-6.9, -3.38], "upper_half": [-6.9, -1.67]}, "after": {"whole_slab": [-6.76, -4.11], "upper_half": [-6.76, -2.28]}}, "HSE06": {"before": {"whole_slab": [-7.54, -3.5], "upper_half": [-7.54, -1.61]}, "after": {"whole_slab": [-7.43, -4.26], "upper_half": [-7.43, "none near the gap"]}}}, "rise_of_the_vacuum_level_over_the_held_atoms'_potential": {"RPBE": 0.75, "rev-vdW-DF2": 0.71, "HSE06": 0.76}}, "other_structures": {"others_that_r²SCAN+rVV10_relaxed_to_within_0.01_to_0.2_eV_a_cell": 3, "some_with_other_sites_or_bonds (which needn't be the next lowest)": [{"r²SCAN+rVV10_energy_above_this_one_eV_a_cell": 0.63, "added_atoms": "3 F bonded to 1 Al; 3 H bonded to 1 N; 1 F bonded to 1 Al, with at least one of those over 0.6 Å above it; 1 H bonded to 1 O. Broken bonds of the surface's own: 3."}, {"r²SCAN+rVV10_energy_above_this_one_eV_a_cell": 1.0, "added_atoms": "4 F bonded to 1 Al; 3 H bonded to 1 O; 1 H bonded to 1 N. Broken bonds of the surface's own: 3."}, {"r²SCAN+rVV10_energy_above_this_one_eV_a_cell": 2.06, "added_atoms": "4 F bonded to 1 Al; 4 H bonded to 1 O. Broken bonds of the surface's own: 0."}]}, "structure": {"about": "Relaxed in r²SCAN+rVV10, in Cartesian Å, and without its 57 deepest atoms.", "cell": [[10.752, 0.0, 0.0], [-5.376, 9.311, 0.0], [0.0, 0.0, 31.0]], "added": ["H -1.44 8.04 17.51", "F 2.51 2.02 15.26", "F 9.02 3.00 15.18", "F 1.35 5.74 13.21", "F -3.73 6.50 12.77", "H 2.92 5.83 10.89", "H -1.30 3.76 10.80", "H 4.52 5.55 10.65"], "others": ["O -0.84 8.16 16.77", "H -0.73 7.26 16.34", "H -0.81 5.16 15.74", "H -1.43 8.87 15.54", "O -0.59 6.00 15.31", "O -1.69 9.12 14.59", "H -1.31 8.41 13.96", "Al 2.88 1.29 13.81", "Al -0.31 5.94 13.59", "Al -1.75 3.16 13.53", "H 4.78 7.54 13.48", "H 1.86 8.93 13.45", "H 1.91 3.50 13.44", "H 9.83 0.81 13.25", "H -3.52 8.51 13.21", "H 5.18 1.00 13.16", "H 7.08 1.99 13.07", "O -0.79 7.47 12.86", "O 4.37 8.14 12.85", "O 2.07 2.75 12.85", "O 7.35 2.92 12.84", "O -1.07 4.56 12.83", "O 6.93 0.29 12.82", "O 1.86 0.09 12.82", "O 4.43 1.53 12.81", "O -0.95 1.68 12.81", "Al -0.90 7.76 11.17", "Al 4.50 7.85 11.14", "H 0.51 5.07 11.11", "Al 1.80 3.06 11.10", "Al 7.10 6.22 11.10", "Al 7.18 0.05 11.09", "Al 7.12 3.15 11.04", "Al -0.87 1.51 11.01", "Al 4.51 1.50 11.01", "Al -3.58 9.29 11.01", "H -1.45 5.52 10.92", "H 1.30 7.00 10.84", "H 4.10 3.76 10.78", "N 6.36 4.68 10.47", "N 3.76 6.23 10.46", "N -1.78 9.28 10.46", "N 0.91 1.52 10.46", "N 8.94 0.00 10.45", "N 0.87 7.85 10.45", "N 6.25 7.78 10.45", "N 6.28 1.56 10.44", "N -1.86 6.33 10.44", "N 1.06 4.56 10.43", "N 8.92 2.99 10.41", "N 3.56 2.97 10.41", "Al 6.28 4.66 8.63", "Al 0.90 4.66 8.62", "Al 0.90 1.56 8.57", "Al 6.26 7.76 8.57", "Al -1.78 9.29 8.56", "Al 3.58 9.31 8.56", "Al -1.80 6.20 8.56", "Al 0.90 7.75 8.56", "Al 6.28 1.56 8.55", "Al 3.58 6.20 8.54", "Al -1.79 3.11 8.53", "Al 3.58 3.10 8.53", "N -0.89 4.66 7.96", "N 1.80 6.22 7.96", "N 1.79 0.00 7.96", "N 4.49 4.65 7.96", "N 4.47 7.76 7.95", "N 1.79 9.31 7.95", "N -0.89 1.54 7.95", "N 4.48 1.54 7.95", "N 1.79 3.10 7.95", "N -0.89 7.75 7.95", "N 7.16 6.21 7.95", "N 7.17 3.11 7.95"]}, "run_times": ["r²SCAN+rVV10 relaxation of the starting surface in our DFT code, with other functionals' single points (132 atoms): 369 s on 16 vCPUs (AMD EPYC).", "r²SCAN+rVV10 relaxations of a gas in our DFT code, with other functionals' single points, 3 runs (2 to 4 atoms): 56 to 1,851 s each on 8 vCPUs (AMD EPYC).", "r²SCAN+rVV10 relaxations with the treatment undone, in our DFT code (132 atoms): 162 s on 16 vCPUs (AMD EPYC 9755).", "HSE06 single points in our DFT code, from r²SCAN+rVV10's states, 2 runs (132 to 140 atoms): 39 to 73 s each on one H100.", "basin hopping on the learned potentials PET-MAD-XS and PET-MAD-S (1.6), 6 runs (140 atoms): 2,341 to 4,867 s each on 16 vCPUs (AMD EPYC, Intel Xeon).", "random changes to structures, with no calculation: 10 s on 4 vCPUs (Intel Xeon).", "relaxations with a learned potential, and not DFT, 4 runs (140 atoms): 2 to 61 s each on one shared H100.", "r²SCAN+rVV10 relaxations of a coverage's candidates in our DFT code, with other functionals' single points, 2 runs (140 atoms): 826 to 3,295 s each on 16 vCPUs (AMD EPYC, AMD EPYC 9755).", "r²SCAN+rVV10 relaxations of the surfaces that products leave behind, in our DFT code, with other functionals' single points (136 atoms): 1,861 s on 16 vCPUs (Intel Xeon 6975P-C)."]}